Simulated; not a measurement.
{"formula": "Fe4Ni3", "space_group": "P-1", "property": "plasma frequency and Fermi velocity", "method": {"name": "r²SCAN", "program": "The DFT code and BoltzTraP2 26.3.1", "known_error": "In our tests on 28 metals, its plasma frequencies missed the measured ones by 13% in the median and were mostly too high, most of all in the magnets Fe and FeSn, at 1.7 and 2.6 times the measured."}, "notes": ["BoltzTraP2 interpolated the bands from 14618 irreducible k-points. The sums over the Fermi surface are at 300 K, without spin–orbit coupling. The plasma frequency is Drude's, unscreened. All electrons are taken to have one mean free path λ, which isn't calculated. Correlations that make electrons heavier are left out.", "These are the figures of the magnetic order that is given, and can change much with that order.", "The remaining notes are on the crystal's structure and ground state.", "r²SCAN puts the magnetic metals Cr, Fe and Co too low in energy beside many of their compounds, so one that has been made can seem unstable, most of all where that element is among its competing phases.", "r²SCAN can give a metal moments that are too large, or that the real one lacks, and can choose the wrong order."], "structure": {"cell": {"a": 5.012, "b": 5.665, "c": 6.175, "alpha": 67.91, "beta": 89.08, "gamma": 77.45}, "sites": [["Fe", "1a", 0, 0, 0], ["Fe", "1d", 0.5, 0, 0], ["Fe", "2i", 0.0785, 0.7103, 0.4334], ["Fe", "2i", 0.2192, 0.142, 0.2932], ["Fe", "2i", 0.3646, 0.5638, 0.148], ["Ni", "2i", 0.1402, 0.4305, 0.859], ["Ni", "2i", 0.2841, 0.8572, 0.7154], ["Ni", "2i", 0.4254, 0.2839, 0.5756]], "relaxed_in": "r²SCAN", "starting_structure": "a calculated one from the Alexandria database"}, "values": {"plasma_frequency_eV": 5.88, "rms_fermi_velocity_1e5_m_per_s": 4.63, "resistivity_times_mean_free_path_1e-16_ohm_m2": 9.7, "lowest_plasma_frequency_eV": 5.71, "highest_plasma_frequency_eV": 6.02, "resistivity_times_mean_free_path_along_best_axis_1e-16_ohm_m2": 8.99, "resistivity_times_mean_free_path_along_worst_axis_1e-16_ohm_m2": 10.5, "spin_polarisation_of_current_percent": 75}, "ground_state": {"method": "r²SCAN", "program": "dft", "energy_above_hull_meV_per_atom": 29, "magnetic_order": "ferromagnetic"}, "notes_on_the_results": {"notes": ["The plasma frequency is 6.02 eV at 5° from the normal to the ac plane, 5.90 at 14° from [10−1] and 5.71 at 2° from [101], with a root mean square of 5.88.", "The resistivity times λ is 8.99 × 10⁻¹⁶ Ω m² at 20° from b, 9.69 at 14° from [10−1] and 10.5 at 16° from [101], with a harmonic mean of 9.70.", "The mean plasma frequency is 5.51 eV for the majority spin and 2.06 eV for the minority spin, which add in squares. In these sums the two spins have 0.14 and 0.56 states per eV and atom, with root-mean-square velocities of 9.83 and 1.81 × 10⁵ m/s. With one relaxation time, the current's spin polarisation is 75%, in favour of the majority spin."]}, "run_times": {"this_property": ["r²SCAN single point with band energies, 91 runs (14 atoms, 560 k-points, spin-polarised): from 60 s (bands at 160 k-points) to 3.7 min (bands at 278 k-points) on 16 vCPUs, summing to 2.1 h.", "BoltzTraP2, band interpolation and Boltzmann transport, 3 runs (14 atoms, 18 bands): from 24 s (244 irreducible k-points) to 60 s (1,874 irreducible k-points) on 4 vCPUs, summing to 1.9 min.", "BoltzTraP2, band interpolation and Boltzmann transport, 2 runs (14 atoms, 18 bands): 2.0 min (5,279 irreducible k-points) and 11 min (14,618 irreducible k-points) on 32 vCPUs (Intel Xeon).", "Together these used 41 vCPU-hours."]}}